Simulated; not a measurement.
{"formula": "KGeF3", "space_group": "P2_1/m", "property": "refractive index and optical absorption", "method": {"name": "r²SCAN+rVV10 by independent particles, moved to HSE06's gap, without excitons, local fields, phonons or spin–orbit coupling", "program": "dft", "known_error": "In our tests on 54 crystals with direct gaps over 1.2 eV, it missed the refractive index measured below the gap by 3% on average, while Abbe numbers were about a quarter too high, and absorption near the edge was often only half the measured."}, "notes": ["Local fields would lower the index and the absorption most for light polarised perpendicular to its layers. In our tests on four layered semiconductors, that index less the one within the layers was 0.2 to 0.6 too high, so a large birefringence may be half the real one, and a small one many times too small or of the wrong sign.", "The onsets rest on HSE06's gap, which is too narrow in such halides, and leave out excitons, which lower a real edge and so take back part of that error. In our tests on five, that gap lay from 1.5 eV under the measured edge of absorption to 0.3 above it.", "Coordinates of k are in the reciprocal axes of the conventional cell.", "The remaining notes are on the crystal's structure and ground state.", "The gap of a halide in r²SCAN+rVV10 is typically 25 to 35% too narrow, by our tests."], "values": {"refractive_index_at_long_wavelengths": 1.59, "electronic_permittivity": 2.51, "refractive_index_at_589_nm": 1.62, "refractive_index_at_589_nm_by_polarisation": {"at 21° from c": 1.54, "at 30° from a": 1.6, "along b": 1.7}, "birefringence_at_long_wavelengths": 0.126, "birefringence_at_589_nm": 0.159, "abbe_number": 26, "onset_of_direct_absorption_at_1_per_μm_eV": 4.91, "onset_above_band_gap_eV": 0.1, "onset_of_direct_absorption_at_10_per_μm_eV": 4.91, "direct_absorption_at_589_nm_per_μm": 0, "efficiency_of_an_ideal_solar_cell_0.5_μm_thick_by_direct_absorption_percent": 0.0}, "structure": {"cell": {"a": 4.563, "b": 5.505, "c": 7.067, "beta": 98.66}, "sites": [["K", "2e", 0.1986, 0.25, 0.3382], ["Ge", "2e", 0.3965, 0.25, 0.859], ["F", "2e", 0.7786, 0.25, 0.8032], ["F", "4f", 0.2956, 0.0136, 0.6773]], "relaxed_in": "r²SCAN+rVV10", "starting_structure": "a calculated one, made by putting other elements into a structure from the Materials Project or the Crystallography Open Database and relaxing it with the learned potential PET-OMat"}, "ground_state": {"method": "r²SCAN+rVV10", "program": "dft", "energy_above_hull_meV_per_atom": 85, "magnetic_order": "none"}, "notes_on_the_results": {"notes": ["Every transition is moved up by 0.69 eV, which makes the least direct gap 4.91 eV, as in HSE06. The band gap in HSE06 is 4.81 eV, and without phonons nothing is absorbed between the two.", "The transition across r²SCAN+rVV10's least direct gap, at a point near k = (0.5, 0.1, −0.47), is allowed: its Kane energy 2|p|²/m is 2.20 eV, as a mean over polarisations.", "Some polarisation reaches 1 per μm at 4.91 eV, and at 6.20 eV all of them do, a spread of 1.28 eV. The first polarisation lies along b and the last at 15° from c, 90° apart.", "Up to 12 eV, the mean ε₂, smoothed by 0.1 eV, has peaks of 3.0 at 5.1 eV, 1.6 at 6.7 eV, 2.2 at 8.9 eV and 1.9 at 9.9 eV."]}, "run_times": {"this_property": ["HSE06 single point with band energies (10 atoms, 36 k-points, bands at 7 k-points): 11 s on 16 vCPUs (AMD EPYC).", "r²SCAN+rVV10 single point with independent-particle optics (10 atoms, 96 k-points, 24-point k-mesh for the optics, 80 bands, k·p interpolation between the k-points): 24 s on 4 vCPUs (AMD EPYC).", "r²SCAN+rVV10 single point with independent-particle optics (10 atoms, 96 k-points, 1 k-point for the optics, 20 empty bands): 15 s on 4 vCPUs (AMD EPYC).", "Together these used 5.5 vCPU-minutes."]}}